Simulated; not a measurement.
{"formula": "IrIn", "space_group": "C2/m", "property": "Mössbauer parameters", "of": {"nucleus": "193Ir"}, "method": {"name": "r²SCAN", "program": "dft", "known_error": "These runs use's own PAW data, which differ from the ground state's."}, "notes": ["Spin–orbit coupling is left out, which can move the gradients at and beside Ir and In. In our tests it moved some heavy elements' by next to nothing, and Bi's in Bi₂Se₃ by over half.", "Where the asymmetry is near 1, the signs and Vzz's axis say little."], "values": {"sites": {"Ir1": {"isomer_shift_mm_per_s": -0.88, "quadrupole_splitting_mm_per_s": 2.8, "Vzz_1e21_V_per_m2": 15.8, "asymmetry": 0.97}, "Ir2": {"isomer_shift_mm_per_s": -1.04, "quadrupole_splitting_mm_per_s": 1.19, "Vzz_1e21_V_per_m2": 6.81, "asymmetry": 0.92, "Vzz_axis": "at 59° to its shortest bond (to In)"}, "Ir3": {"isomer_shift_mm_per_s": -0.85, "quadrupole_splitting_mm_per_s": -2.34, "Vzz_1e21_V_per_m2": -14.8, "asymmetry": 0.42, "Vzz_axis": "towards a neighbouring In"}}, "mean_isomer_shift_mm_per_s": -0.93}, "structure": {"cell": {"a": 13.124, "b": 4.451, "c": 7.461, "beta": 123.32}, "sites": [["Ir", "2a", 0, 0, 0], ["Ir", "4i", 0.1006, 0, 0.4381], ["Ir", "4i", 0.2555, 0, 0.277], ["In", "2d", 0, 0.5, 0.5], ["In", "4i", 0.1545, 0, 0.853], ["In", "4i", 0.3693, 0, 0.749]], "relaxed_in": "r²SCAN", "starting_structure": "a calculated one from the Alexandria database"}, "ground_state": {"method": "r²SCAN", "program": "dft", "energy_above_hull_meV_per_atom": 81, "magnetic_order": "none"}, "notes_on_the_results": {"notes": ["The parameters are for atoms at rest. Velocities are for the γ ray of 73 keV. The splitting has the sign of eQVzz, for the ground level's tabulated quadrupole moment Q of +751 mb (Stone, IAEA, INDC(NDS)-0833, 2021). A site's number counts its element's sites in the structure's order.", "At Ir1 the asymmetry is so near 1 that the quadrupole splitting and Vzz have no sign.", "By Löwdin's projections in the DFT code, Ir1's d orbitals hold 8.11 electrons, and dxy + dx²−y² − (dxz + dyz)/2 − dz² is +0.29, with z along the axis of Vzz; Ir2's d orbitals hold 8.17 electrons, and dxy + dx²−y² − (dxz + dyz)/2 − dz² is −0.07, with z along the axis of Vzz; Ir3's d orbitals hold 8.17 electrons, and dxy + dx²−y² − (dxz + dyz)/2 − dz² is +0.07, with z along the axis of Vzz. These counts move charge from anions to cations, so they compare only between sites with like neighbours, and to about 0.03 electron. A positive imbalance makes Vzz more positive, but uneven p orbitals, which aren't counted, often outweigh it.", "The isomer shift is against Ir metal, from the density at the nucleus by a straight line that is fitted to the measured shifts of 7 sites. So few sites make the known error itself unsure, and five of them are complex ions, which we calculated in salts of our own choice."]}, "run_times": {"this_property": ["r²SCAN single point with electric field gradients (10 atoms, 2,160 k-points): 64 s on 16 vCPUs (Intel Xeon).", "r²SCAN single point with electric field gradients on a coarser k-mesh as a check (10 atoms, 980 k-points): 55 s on 4 vCPUs (Intel Xeon).", "r²SCAN single point (10 atoms, 540 k-points): 14 s on 16 vCPUs (AMD EPYC).", "Together these used 24 vCPU-minutes."]}}